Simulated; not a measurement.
{"formula": "Ba2CoO4", "space_group": "Pnma", "property": "refractive index and optical absorption", "method": {"name": "r²SCAN+U by independent particles, moved to HSE06's gap, without excitons, local fields, phonons or spin–orbit coupling", "program": "dft", "known_error": "We have no test on magnets, and in our tests on 54 other crystals with direct gaps over 1.2 eV, it missed the refractive index measured below the gap by 3% on average."}, "notes": ["In a magnet one shift for all transitions is crude, and those within an ion's own shell, which colour many such crystals, are missing.", "The onsets share the error of HSE06's gap. In our tests on 44 magnetic insulators of 3d metals, HSE06 missed the measured gap, mostly an edge of absorption, by 0.7 eV on average, and was usually too wide.", "The remaining notes are on the crystal's structure and ground state.", "In our tests on oxides, the gap in r²SCAN with a U missed measured ones by 0.5 eV on average, and was about as often too wide as too narrow.", "r²SCAN+U can choose the wrong magnetic order, or give one to a crystal that really has none."], "caution": "Some of these results are doubtful; see the notes after them.", "values": {"refractive_index_at_long_wavelengths": 2.03, "electronic_permittivity": 4.14, "refractive_index_at_589_nm": 2.13, "refractive_index_at_589_nm_by_polarisation": {"along a": 2.16, "along b": 2.14, "along c": 2.08}, "birefringence_at_long_wavelengths": 0.075, "birefringence_at_589_nm": 0.085, "abbe_number": 13, "onset_of_direct_absorption_at_1_per_μm_eV": 3.23, "onset_above_band_gap_eV": 0.04, "onset_of_direct_absorption_at_10_per_μm_eV": 3.4, "direct_absorption_at_589_nm_per_μm": 0, "efficiency_of_an_ideal_solar_cell_0.5_μm_thick_by_direct_absorption_percent": 2.6}, "structure": {"cell": {"a": 7.633, "b": 5.878, "c": 10.494}, "sites": [["Ba", "4c", 0.0111, 0.25, 0.1905], ["Ba", "4c", 0.3514, 0.25, 0.9223], ["Co", "4c", 0.2761, 0.25, 0.5775], ["O", "4c", 0.0089, 0.25, 0.9162], ["O", "4c", 0.1912, 0.25, 0.4166], ["O", "8d", 0.1838, 0.0015, 0.6483]], "relaxed_in": "r²SCAN+U (U = 2.3 eV on Co)", "starting_structure": "a calculated one from the Materials Project"}, "ground_state": {"method": "r²SCAN+U", "program": "dft", "energy_above_hull_meV_per_atom": 0, "magnetic_order": "antiferromagnetic"}, "notes_on_the_results": {"notes": ["Every transition is moved up by 1.31 eV, which makes the least direct gap 3.19 eV, as in HSE06. That is also its band gap, to within 0.02 eV.", "The transition across r²SCAN+U's least direct gap is weak: its Kane energy 2|p|²/m is 0.02 eV, as a mean over polarisations (0.03 along a, 0.02 along b and 0.01 along c). Several states lie at each end, and the Kane energy is summed over those at one end. No transition at that point up to 3.0 eV higher has a mean Kane energy of 1 eV.", "The polarisations' onsets lie close together: their spread, from where one reaches 1 per μm to where all do, is 0.04 eV.", "Up to 10 eV, the mean ε₂, smoothed, has peaks of 3.8 at 4.0 eV, 3.6 at 4.7 eV, 2.5 at 5.8 eV and 4.0 at 7.0 eV.", "Sunlight (AM1.5G) offers 1.1 mA/cm² above the band gap of 3.19 eV, of which a film 500 nm thick on a mirror, with no reflection at its front, absorbs 1.0. With only the radiative loss of a perfect absorber with that gap, a film's efficiency would be 2.6%.", "The order of its spins splits polarisations that the given structure makes alike, so the spread of the onsets is unsure, and the birefringence may owe something to that order."]}, "run_times": {"this_property": ["HSE06 single point with band energies (56 atoms, 8 k-points, bands at 1 k-point, spin-polarised): 88 s on 32 vCPUs (AMD EPYC).", "r²SCAN+U single point with independent-particle optics (56 atoms, 48 k-points, 309 empty bands, spin-polarised): 83 min on 32 vCPUs (AMD EPYC).", "r²SCAN+U single point with independent-particle optics (56 atoms, 48 k-points, 1 k-point for the optics, 203 empty bands, spin-polarised): 2.9 min on 16 vCPUs (AMD EPYC).", "Together these used 46 vCPU-hours."]}}